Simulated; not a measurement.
{"title": "Infrared bands before and after a step. Dissociative adsorption, on bare GaAs(110): MoO₂Cl₂ dissociates at its bond to Cl", "sort": "dissociative adsorption", "process": "Steps of this sort occur in chemical vapour and atomic layer deposition. These molecules and this surface are one of many combinations that were calculated for comparison, and need not be a working process.", "equation": "MoO₂Cl₂ → MoO₂Cl* + Cl*", "notation": "A star marks what is bound to the surface.", "surface": "bare GaAs(110)", "molecules": ["MoO₂Cl₂, dichlorodioxomolybdenum"], "series": [{"series": "on several surfaces: MoO₂Cl₂ dissociates at its bond to Cl", "what_changes": "the surface", "here": "bare GaAs(110)"}], "method": {"structures": "The slab was cut from the bulk crystal, with 5 atomic layers and a bare, relaxed back. The lowest 2 are held. The cell has r²SCAN+rVV10's own lattice constants. A learned potential (or in a few steps a rule) proposed the step's product, and r²SCAN+rVV10 in our DFT code relaxed it and the surface before the step. Lower forms may exist. The periodic cell is 11.98 by 11.30 Å at 90°, with about 10 Å of vacuum along z. For this record each method relaxed all but the 24 held atoms again, in that same cell, by our quasi-Newton optimiser on VASP's forces, to 0.015 eV/Å unless a doubt says otherwise.", "dft": "Plane-wave PAW DFT in VASP 6.6.1, with a cutoff of 520 eV, a 2×2 mesh of k-points shifted from Γ by 0.5 and 0.5 of a step, Gaussian smearing of 0.01 eV, a dipole correction, and no spin unless a note says so. The slab's As has no semicore shells, but for some or all of the atoms that move. A value is r²SCAN+rVV10's unless it names another method.", "vibrations": "Each method's force constants are from central differences of its forces, at ±0.03 Å, or ±0.015 Å for an H on C, N, O, F or another H. Only the atoms whose positions are listed move: the added and the reacting groups, some other groups whose bond to H the step stretches, shortens or turns, and some of the atoms that hold them. The others are held in place, and atoms that a translation of the slab relates share their constants.", "bands": "A band gathers nearby modes with one assignment, and gives their summed intensity and their mean wavenumber, weighted by the intensities of r²SCAN+rVV10's modes. Another method's modes, and those with every moving H replaced by D, are matched by overlap, and left out where that is poor. Modes under 300 cm⁻¹ aren't given, nor the slab's own, nor most that are dark because like groups move out of phase. A band's coupling is the kinetic energy that the held neighbours would have as free masses, as a share of its own. It's stated from 4%, where the band is less sure, and the band is left out from 8%, or from 30% for a ligand's own motion. Some that are given still lie among the slab's own phonons, and would mix with them.", "assignments": "Our code makes the assignments, by each bond's share of the potential energy and the bends' kinetic energies. Shares are rough for bends, and for bonds in a ring or a bridge, so a name with a share under half is unsure too. “On” lists a group's bonded neighbours, and a dash says nothing of a bond's order. Symmetric and antisymmetric compare a bridge's bonds to like atoms, and otherwise the like bonds of the atom that is named first. A skeletal bend changes the directions of the named atom's bonds to heavy atoms. Its share is scaled down above 1100 cm⁻¹, where such motion is mostly recoil. A force constant is the Cartesian one between the bond's two atoms, along the bond, and not a valence one.", "intensities": "An intensity is the usual double-harmonic one, per mole of cells, for only the named directions of the field. The normal one is from the slope of the whole cell's dipole, so it includes the slab's screening, and is that for a field in the vacuum. That slope is found from the forces in fields of ±0.1 V/Å. The in-plane one sums both directions, from PBEsol's Born charges by perturbation theory, with no dipole correction. These are rough on so few k-points, and what their sum misses zero by is taken off the slab's own heavy atoms. "}, "known_errors": ["Against 31 measured bands of groups on semiconductors, r²SCAN+rVV10's wavenumbers (with anharmonicity for stretches of H, and otherwise harmonic) are a median 0.6% off, or 12 cm⁻¹, with 12 too high. 30 are within 6%, and the worst is 7% off. Of 23 differences of 20 cm⁻¹ or more between like bands, 23 have the right sign, and their median error is 30%. That passed our marks, which were a median of 2.5%, nine in ten within 6%, four signs in five, and differences to 50%.", "Intensities weren't checked on surfaces. In 21 measured bands of 8 small gases, r²SCAN+rVV10's are a median 18% off, and lie between 0.7 and 1.6 times the measured ones, which are themselves unsure by 10 to 20%.", "On 10 structures, letting one more shell of atoms move moved the bands above 1200 cm⁻¹ by a median of under 0.1% (at most 0.9%), and moved or split the lower ones by a median 0.7% (at most 7.4%). The former's intensities of over 10 km/mol changed by a median of under 1% (at most 87%).", "On 10 structures, a cutoff of 800 eV with finer grids (or on a metal a finer k-mesh and semicore shells) moved the bands above 1200 cm⁻¹ by a median 0.4% (at most 0.9%), and moved or split the lower ones by a median 0.2% (at most 2.1%). The former's intensities of over 10 km/mol changed by a median 3% (at most 25%).", "Wavenumbers are unscaled, and are for this one structure at rest, with its periodic images moving in phase. Overtones, Fermi resonances, line widths, temperature, other conformers and sites, and coupling to groups that are held are all left out."], "after_the_step": {"moving_atoms": "Ga₃MoAsO₂Cl₂", "modes_given": "5 of 27", "bands": [{"assignment": "symmetric Mo–O stretch of O on Ga and Mo", "at": "O62 O63", "modes": 1, "harmonic_per_cm": {"r²SCAN+rVV10": 880, "rev-vdW-DF2": 847, "PBEsol": 865}, "normal_intensity_km_per_mol": {"r²SCAN+rVV10": 0.0, "rev-vdW-DF2": 0.1, "PBEsol": 0.1}, "in_plane_intensity_km_per_mol": {"PBEsol": 720}, "bond_Å": {"r²SCAN+rVV10": 1.729, "rev-vdW-DF2": 1.742, "PBEsol": 1.732}, "force_constant_eV_per_Å2": 37.0}, {"assignment": "antisymmetric Mo–O stretch of O on Ga and Mo", "at": "O62 O63", "modes": 1, "harmonic_per_cm": {"r²SCAN+rVV10": 844, "rev-vdW-DF2": 816, "PBEsol": 832}, "normal_intensity_km_per_mol": {"r²SCAN+rVV10": 0.0, "rev-vdW-DF2": 0.0, "PBEsol": 0.0}, "in_plane_intensity_km_per_mol": {"PBEsol": 400}, "bond_Å": {"r²SCAN+rVV10": 1.729, "rev-vdW-DF2": 1.742, "PBEsol": 1.732}, "force_constant_eV_per_Å2": 37.0}, {"assignment": "Mo–Cl stretch of Cl on Mo", "at": "Cl65", "modes": 1, "harmonic_per_cm": {"r²SCAN+rVV10": 450, "rev-vdW-DF2": 434, "PBEsol": 445}, "normal_intensity_km_per_mol": {"r²SCAN+rVV10": 44, "rev-vdW-DF2": 38, "PBEsol": 38}, "in_plane_intensity_km_per_mol": {"PBEsol": 1.2}, "bond_Å": {"r²SCAN+rVV10": 2.234, "rev-vdW-DF2": 2.246, "PBEsol": 2.229}, "force_constant_eV_per_Å2": 17.6}, {"assignment": "Ga–Cl stretch of Cl on Ga", "at": "Cl64", "modes": 1, "harmonic_per_cm": {"r²SCAN+rVV10": 371, "rev-vdW-DF2": 348, "PBEsol": 361}, "normal_intensity_km_per_mol": {"r²SCAN+rVV10": 6.5, "rev-vdW-DF2": 5.7, "PBEsol": 5.9}, "in_plane_intensity_km_per_mol": {"PBEsol": 49}, "bond_Å": {"r²SCAN+rVV10": 2.186, "rev-vdW-DF2": 2.208, "PBEsol": 2.186}, "force_constant_eV_per_Å2": 10.6}, {"assignment": "skeletal bend at Mo, mixed with other motions", "modes": 1, "harmonic_per_cm": {"r²SCAN+rVV10": 328, "rev-vdW-DF2": 310, "PBEsol": 316}, "normal_intensity_km_per_mol": {"r²SCAN+rVV10": 0.2, "rev-vdW-DF2": 0.2, "PBEsol": 0.2}, "in_plane_intensity_km_per_mol": {"PBEsol": 130}}], "agreement": "rev-vdW-DF2's wavenumbers lie a mean 4.5% below r²SCAN+rVV10's, and it agrees on the order of 4 of 4 pairs of bands 20 to 200 cm⁻¹ apart. PBEsol's wavenumbers lie a mean 2.1% below r²SCAN+rVV10's, and it agrees on the order of 4 of 4 pairs of bands 20 to 200 cm⁻¹ apart.", "positions_Å": "Ga49 3.92 0.22 12.75; Ga50 4.23 -5.59 12.95; Ga53 0.05 0.21 12.73; As60 2.01 -4.20 12.86; Mo61 1.95 -2.34 14.46; O62 0.54 -1.40 14.09; O63 3.35 -1.40 14.08; Cl64 3.82 -6.70 14.79; Cl65 1.95 -3.16 16.54"}, "notes": ["No bands were calculated before the step, where the reacting site has only bare atoms."], "run_times": ["r²SCAN+rVV10 relaxation in VASP, after a rough warm-up in PBEsol (65 atoms): 1,879 s on 32 vCPUs (AMD EPYC).", "r²SCAN+rVV10 force constants and dipole derivatives by finite differences in VASP, after a rough warm-up in PBEsol, 3 runs (65 atoms): 2,550 to 9,714 s each on 32 vCPUs (AMD EPYC).", "r²SCAN+rVV10 forces in two fields along the normal in VASP, after a rough warm-up in PBEsol (65 atoms): 1,076 s on 32 vCPUs (AMD EPYC).", "rev-vdW-DF2 relaxation in VASP, after a rough warm-up in PBEsol (65 atoms): 2,784 s on 16 vCPUs (AMD EPYC).", "rev-vdW-DF2 force constants and dipole derivatives by finite differences in VASP, after a rough warm-up in PBEsol, 2 runs (65 atoms): 3,349 to 23,329 s each on 16 vCPUs (AMD EPYC).", "rev-vdW-DF2 forces in two fields along the normal in VASP, after a rough warm-up in PBEsol (65 atoms): 931 s on 16 vCPUs (AMD EPYC).", "PBEsol relaxation in VASP, after a rough warm-up in PBEsol (65 atoms): 1,355 s on 16 vCPUs (AMD EPYC).", "PBEsol force constants and dipole derivatives by finite differences in VASP, after a rough warm-up in PBEsol, 2 runs (65 atoms): 1,782 to 14,451 s each on 16 vCPUs (AMD EPYC).", "PBEsol Born charges by perturbation theory in VASP, after a rough warm-up in PBEsol (65 atoms): 11,131 s on 16 vCPUs (AMD EPYC).", "PBEsol forces in two fields along the normal in VASP, after a rough warm-up in PBEsol (65 atoms): 1,475 s on 16 vCPUs (AMD EPYC)."]}